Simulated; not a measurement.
{"formula": "BaLa4S5", "space_group": "C2/m", "property": "optical response and colour of a metal", "method": {"name": "r²SCAN+rVV10", "program": "dft", "known_error": "In our tests on 21 metals, its reflectance near 633 nm missed the measured one by 4 percentage points in the median, but by 19 to 28 in copper, TiN and AuAl₂, and in an earlier test by 38 in VN."}, "notes": ["The spectrum is that of independent particles, without local fields or spin–orbit coupling. The free electrons' damping isn't calculated, but taken as 0.1 eV. The transitions between bands are smeared by 0.1 eV, and their lifetimes, which would smooth peaks and dips, are left out.", "A reflectance is a flat surface's at normal incidence, and the colour is that of its mirror reflection in daylight. They and ε are means over polarisations. The film is free-standing and has that mean ε, and the sunlight is AM1.5G. The sphere is far smaller than the wavelength, and a value for a range is a mean over photon energy. The dip is the lowest clear local minimum from 390 to 750 nm, and its place is only rough.", "r²SCAN+rVV10 misplaces the f levels of La, so the transitions from or to them are unreliable.", "The lowest plasmon is taken as the first energy at which ε₁ rises through zero with an ε₂ under 2, or under 5 if that zero is sharp. The strongest peak of energy loss can lie far higher."], "values": {"unscreened_plasma_energy_of_free_electrons_eV": 4.24, "least_unscreened_plasma_energy_over_polarisations_eV": 3.67, "polarisation_of_plasmon_and_onset": "in the direction in which the crystal conducts best", "lowest_plasmon_eV": 2.07, "interband_onset_eV": null, "width_of_clear_window_above_plasmon_eV": 0.0, "reflectance_percent": {"450 nm": 14, "550 nm": 15, "633 nm": 38, "650 nm": 46}, "permittivity_at_633_nm": {"ε1": -1.1, "ε2": 1.7}, "dip_in_reflectance": {"wavelength_nm": 560, "reflectance_percent": 15}, "interband_ε2": {"0.5 eV": 43, "0.75 eV": 8.8, "1 eV": 3.9, "1.25 eV": 2.3, "1.5 eV": 1.6, "2 eV": 1.5, "3 eV": 1.6, "5 eV": 3.8}, "plasmonic_quality_−ε1/ε2_at_633_nm": 0.65, "colour_CIELAB": {"L*": 51, "a*": 14, "b*": 10, "C*": 17}, "sunlight_absorbed_by_an_opaque_piece_percent": 44, "daylight_through_a_10_nm_film_percent": 77, "width_of_hyperbolic_range_eV": 0.0, "absorption_of_a_small_sphere_in_water_um2_per_um3": {"400 to 700 nm": 31, "700 to 1350 nm": 26}, "mean_interband_ε2_from_800_to_2500_nm": 7.6}, "structure": {"cell": {"a": 13.989, "b": 4.2, "c": 10.322, "beta": 119.55}, "sites": [["Ba", "2a", 0, 0, 0], ["La", "4i", 0.1999, 0, 0.7911], ["La", "4i", 0.4033, 0, 0.5993], ["S", "2c", 0, 0, 0.5], ["S", "4i", 0.2027, 0, 0.3107], ["S", "4i", 0.39, 0, 0.1041]], "relaxed_in": "r²SCAN+rVV10", "starting_structure": "a calculated one from the Alexandria database"}, "ground_state": {"method": "r²SCAN+rVV10", "program": "dft", "energy_above_hull_meV_per_atom": 27, "magnetic_order": "none"}, "notes_on_the_results": {"notes": ["The free electrons' plasma energy is 4.24 eV (4.7 along b, 4.3 at 6° from a and 3.7 nearly perpendicular to the ab plane). The plasmon is given for light polarised in the direction in which the crystal conducts best. With the transitions between bands, the lowest plasmon lies at 2.07 eV, where that polarisation's ε₁ rises through zero and ε₂, with the free electrons' part, is 1.8.", "Up to 8 eV, the mean ε₂ of the transitions between bands has local peaks of 3.0 at 2.5 eV and 7.5 at 6.2 eV. For light polarised in the direction in which the crystal conducts best, the ε₂ of the transitions between bands is already over 1 at 0.3 eV, the lowest energy that is looked at, so no onset is given. But it falls under 1 higher up. Counting only energies below 5 eV, it stays there longest from 3.20 eV, and that stretch ends at 3.72 eV. It is over 1 at the plasmon, so no clear window, in which it would stay under 1, opens there.", "At 633 nm, depending on the polarisation, the reflectance runs from 36 to 40%, a contrast of 5 points by the unrounded values.", "Between 0.5 and 5 eV, a small sphere of it in water absorbs with its most prominent peak at 1.73 eV, where its cross-section for each volume is 106 μm² per μm³ and ε is −3.3 + 1.6i for the polarisation that absorbs most. The sphere's plasmon needs ε₁ near −3.5 and a small ε₂."]}, "run_times": {"this_property": ["r²SCAN+rVV10 single point with independent-particle optics (10 atoms, 240 k-points, 170 bands, k·p interpolation between the k-points): 71 s on 16 vCPUs (AMD EPYC)."]}}